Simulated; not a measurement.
{"formula": "Rb2Ni3F8", "space_group": "C2/m", "property": "orbital make-up of the electronic states", "method": {"name": "r²SCAN+U (U = 2.4 eV on Ni), with Löwdin's projections of the states", "program": "our DFT code", "known_error": "In our tests on eleven compounds of Cr to Ni, VASP's U, which acts on other orbitals than our DFT code's, gave the d states 1 to 9 points more of the valence edge, in one made the lowest empty state another band's, and moved the d states' centre up by up to 0.4 eV and the anion's p down by up to 0.6 in the five where those were compared, while another choice of orbitals often changes a share by 10 to 60% of itself."}, "notes": ["Our DFT code projects the states on free atoms' orbitals, made orthogonal by Löwdin's method, and our own script averages over energy, so counts and shares are approximate.", "A shell's centre is the mean energy of the middle 80% of its filled states, over all its element's atoms, and its marks are the means around their 10% and 90% points. Its count includes its share of the bonds, so a formally empty shell has one too.", "What a shell has below the lowest energy that is counted, as in the 2s bands of N, O and F, is left out, so its count can be short.", "Energies are from the valence-band top, and states are counted down to −12 eV, or −17 for Rb 4p. A shell may have gaps between its marks, so its centre is a mean and needn't be a level. Weight in a distant band can pull a mark far out, and the centre too.", "The U lowers the filled states of the shell that it acts on and raises the empty ones, so these figures depend on its size.", "The shares of the highest filled and the lowest empty state are means over any states that are degenerate with them. Those within 0.3 eV can differ, since a flatter band nearby can outweigh that state.", "The rest of the states lies in shells that aren't named, such as most elements' outer s, or in no orbital, as between the atoms. Most metals' empty p shells aren't projected on, so their neighbours' counts and shares take in part of that weight.", "These states are calculated without spin–orbit coupling, which would split Rb 4p.", "The remaining notes are on the crystal's structure and ground state.", "In our tests on five chlorides and bromides, the gap in r²SCAN with a U was up to 1.5 eV too narrow. We have tested no fluoride, whose gap may be several eV too narrow.", "r²SCAN+U can choose the wrong magnetic order, or give one to a crystal that really has none."], "caution": "The crystal's structure or ground state is in some doubt; see the notes after the results.", "structure": {"cell": {"a": 13.051, "b": 6.219, "c": 5.345, "beta": 108.12}, "sites": [["Rb", "4i", 0.2727, 0, 0.8244], ["Ni", "2a", 0, 0, 0], ["Ni", "4h", 0, 0.2557, 0.5], ["F", "4i", 0.0849, 0, 0.398], ["F", "4i", 0.4058, 0, 0.5346], ["F", "8j", 0.085, 0.2199, 0.8785]], "relaxed_in": "r²SCAN+U (U = 2.4 eV on Ni)", "starting_structure": "a calculated one from the Alexandria database"}, "values": {"filled_shells": {"Rb 4p": {"electrons_per_atom": 6.0, "centre_eV": -8.17, "lower_mark_eV": -8.4, "upper_mark_eV": -7.7}, "Ni 3d": {"electrons_per_atom": 8.1, "centre_eV": -1.77, "lower_mark_eV": -4.7, "upper_mark_eV": -0.3}, "F 2p": {"electrons_per_atom": 5.8, "centre_eV": -2.88, "lower_mark_eV": -4.7, "upper_mark_eV": -0.9}}, "shares_within_0.3_eV_of_the_valence_band_top_percent": {"Ni 3d": 60, "F 2p": 39, "the rest": 1}, "shares_within_0.3_eV_of_the_conduction_band_bottom_percent": {"Ni 3d": 89, "F 2p": 7, "the rest": 4}, "shares_of_the_highest_filled_state_percent": {"Ni 3d": 69, "F 2p": 30, "the rest": 1}, "shares_of_the_lowest_empty_state_percent": {"Ni 3d": 89, "F 2p": 6, "the rest": 5}, "other_spins_edge_below_the_valence_band_top_eV": 0.01, "other_spins_edge_above_the_conduction_band_bottom_eV": 0.21, "top_and_bottom_have_opposite_spins": false}, "ground_state": {"method": "r²SCAN+U", "program": "our DFT code", "energy_above_hull_meV_per_atom": 57, "magnetic_order": "ferromagnetic", "kind_of_order_is_decided_in_this_method": false}, "notes_on_the_results": {"notes": ["The highest energy at which Rb 4p holds most of the states is −7.97 eV, and the next band begins 2.70 eV above that.", "The remaining notes are on the crystal's structure and ground state.", "The magnetic order is undecided, since the lowest states are too close to rank with confidence.", "The gap depends on the order: in r²SCAN+U and on the same k-points, another state, with opposed spins and no net moment, has a gap that is 0.12 eV wider."]}, "run_times": {"this_property": ["Our DFT code, r²SCAN+U single point with density of states (13 atoms, 5×5×5 k-mesh, 1,100-point k-mesh for the density of states, spin-polarised): 34 s on 16 vCPUs (AMD EPYC)."]}}